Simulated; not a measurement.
{"formula": "Sn2P3O10", "space_group": "P2_1/m", "property": "Mössbauer parameters", "of": {"nucleus": "119Sn"}, "method": {"name": "r²SCAN", "program": "dft", "known_error": "In our tests its isomer shifts missed 27 measured ones by 0.12 mm/s on average, and its splittings were typically a quarter off, and too large for tin(II)."}, "notes": ["The parameters are for atoms at rest. Velocities are for the γ ray of 23.87 keV. The splitting has the sign of eQVzz, for the excited level's tabulated quadrupole moment Q of −132 mb (Stone, IAEA, INDC(NDS)-0833, 2021).", "The isomer shift is against CaSnO₃ or SnO₂, from the density at the nucleus by a straight line that is fitted to the measured shifts of 27 sites. How well it ranks similar crystals hasn't been tested.", "Spin–orbit coupling is left out, which can move the gradients at and beside Sn. In our tests it moved some heavy elements' by next to nothing, and Bi's in Bi₂Se₃ by over half."], "caution": "The crystal's structure or ground state is in some doubt; see the notes after the results.", "structure": {"cell": {"a": 5.062, "b": 9.355, "c": 9.284, "beta": 102.98}, "sites": [["Sn", "4f", 0.0477, 0.0401, 0.3451], ["P", "2e", 0.2522, 0.25, 0.8571], ["P", "2e", 0.4509, 0.25, 0.187], ["P", "2e", 0.5017, 0.25, 0.5941], ["O", "2e", 0.2176, 0.25, 0.491], ["O", "2e", 0.4498, 0.25, 0.0147], ["O", "2e", 0.4752, 0.25, 0.7629], ["O", "2e", 0.7552, 0.25, 0.2592], ["O", "4f", 0.0923, 0.1133, 0.8339], ["O", "4f", 0.3085, 0.1139, 0.217], ["O", "4f", 0.3545, 0.6139, 0.4267]], "relaxed_in": "r²SCAN", "starting_structure": "a calculated one from the Materials Project"}, "values": {"sites": {"Sn": {"isomer_shift_mm_per_s": 2.49, "quadrupole_splitting_mm_per_s": 1.34, "Vzz_1e21_V_per_m2": -15.7, "asymmetry": 0.43, "Vzz_axis": "at 18° to its shortest bond (to O)"}}}, "ground_state": {"method": "r²SCAN", "program": "dft", "energy_above_hull_meV_per_atom": 103, "magnetic_order": "none"}, "notes_on_the_results": {"notes": ["By Löwdin's projections, Sn's valence shell holds 1.43 s and 1.34 p electrons, of which the p orbital along the axis of Vzz holds 0.54 electrons, and the two across it 0.40 each on average. These counts move charge from anions to cations, so they compare only between sites with like neighbours, and to about 0.03 electron. In our tests an imbalance of under 0.2 electron followed the gradient poorly. In a few test crystals an s electron was worth about +3.6 mm/s of shift, and a p electron −0.4.", "The remaining notes are on the crystal's structure and ground state.", "Learned potentials relaxed some other structures of this formula and put them higher, and DFT didn't calculate them, so one may still be lower.", "The ground state's Fermi level lies about 0.6 eV above a gap of about 0.4 eV, with 2 electrons between them for every 30 atoms, and about 0.4 eV below a gap of about 2.6 eV, with 2 holes between them for every 30 atoms."]}, "run_times": {"this_property": ["r²SCAN single point with electric field gradients, 2 runs (30 atoms): 34 s (144 k-points) and 37 s (240 k-points) on 16 vCPUs (Intel Xeon).", "r²SCAN single point (30 atoms, 240 k-points): 63 s on 16 vCPUs (Intel Xeon).", "Together these used 36 vCPU-minutes."]}}